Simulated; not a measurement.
{"material": "amorphous Si₄₉Se₅₁", "nominal_atomic_percent": {"Se": 51.0, "Si": 49.0}, "how_its_cells_were_made": "A learned potential (a NEP) cooled 6 melts of about 100 atoms (starting temperature 1200 K) at 0.7 K/ps, under 0.3 GPa, and another, PET-MAD, annealed them. VASP, in r²SCAN+rVV10 without spin, then relaxed each glass's atoms and volume at 0 K. The melts were cooled under a load, which was chosen to bring six trial glasses near their measured densities. So fast a quench leaves more disorder than a real glass has, and the composition may really crystallise or unmix.", "cell": "Number 2 of 6. One cell's values scatter about the glass's.", "atoms_in_the_cell": {"Se": 51, "Si": 49}, "structure": {"method": "A learned potential's quench, last relaxed in r²SCAN+rVV10 by our DFT code.", "cubic_cell_side_angstrom": 14.357, "positions_angstrom": {"Se": [[6.08, 13.49, 11.24], [12.08, 5.69, 1.42], [8.52, 5.52, 7.14], [0.72, 12.65, 6.62], [4.43, 12.61, 0.86], [7.29, 0.38, 3.95], [2.57, 4.77, 10.99], [5.8, 4.93, 13.72], [13.58, 9.63, 8.05], [3.81, 1.84, 13.18], [7.06, 2.65, 11.32], [11.74, 10.24, 0.26], [2.44, 9.03, 6.93], [1.47, 8.03, 10.55], [11.02, 1.46, 13.75], [8.96, 11.24, 12.24], [0.56, 14.18, 13.11], [11.25, 3.22, 10.57], [0.61, 11.6, 1.05], [0.12, 9.72, 4.16], [3.76, 1.42, 9.76], [8.51, 8.46, 0.31], [4.86, 7.94, 12.75], [13.96, 1.25, 8.53], [7.52, 9.25, 7.59], [1.98, 4.94, 14.22], [10.48, 11.22, 9.11], [2.5, 10.92, 12.54], [11.62, 14.07, 11.0], [2.45, 3.91, 7.13], [6.18, 3.08, 6.0], [13.75, 5.07, 9.19], [2.13, 6.61, 3.35], [7.81, 7.44, 10.56], [10.92, 7.52, 8.44], [2.98, 9.1, 1.51], [11.39, 13.85, 6.46], [13.42, 6.64, 12.51], [11.83, 3.56, 4.57], [5.19, 10.48, 10.11], [10.61, 9.95, 5.58], [5.02, 6.79, 6.23], [0.65, 1.41, 5.14], [5.41, 4.89, 9.17], [13.61, 11.21, 11.28], [9.14, 4.74, 13.22], [6.2, 5.83, 3.29], [3.25, 1.11, 2.47], [7.22, 10.77, 2.98], [8.85, 3.76, 2.65], [14.0, 6.48, 6.05]], "Si": [[12.93, 1.65, 10.55], [1.69, 3.43, 5.04], [12.8, 4.81, 13.76], [11.31, 9.62, 7.71], [3.35, 3.22, 3.37], [2.5, 2.45, 11.36], [4.7, 6.96, 8.51], [5.06, 5.87, 1.32], [7.45, 12.8, 13.01], [10.46, 2.26, 3.19], [11.55, 12.0, 5.07], [11.03, 3.58, 12.86], [6.71, 9.64, 1.04], [4.65, 10.16, 12.33], [6.28, 5.09, 7.07], [0.59, 5.95, 10.94], [6.21, 8.57, 9.38], [13.91, 11.91, 4.76], [2.79, 11.12, 0.45], [13.28, 13.49, 7.79], [8.63, 7.43, 8.41], [0.34, 1.89, 12.16], [6.77, 1.38, 0.53], [2.95, 4.99, 1.9], [8.32, 14.0, 0.45], [0.04, 13.1, 2.73], [7.09, 2.27, 2.64], [12.45, 12.28, 9.65], [11.44, 12.55, 14.35], [1.02, 0.91, 2.93], [5.62, 3.65, 3.84], [5.27, 1.24, 11.53], [9.5, 10.51, 0.05], [5.91, 11.33, 13.96], [7.38, 3.21, 13.53], [2.41, 7.4, 8.57], [14.05, 2.47, 1.71], [12.25, 13.58, 1.91], [0.31, 8.84, 6.22], [1.09, 5.61, 7.76], [13.19, 4.32, 2.9], [0.26, 3.41, 14.04], [0.53, 5.28, 4.2], [4.92, 8.16, 0.69], [12.99, 12.98, 12.65], [8.75, 12.04, 1.75], [11.94, 1.5, 1.52], [10.42, 12.91, 3.21], [9.55, 0.43, 4.3]]}}, "density": {"method": "The volume that VASP's r²SCAN+rVV10 gave after the learned potential's quench.", "known_error": "It was about 4% under the measured density in 32 chalcogenide glasses and films.", "g_per_cm3": 3.03}, "thermal_conductivity": {"method": "Calculated by the harmonic theory of Allen and Feldman, in r²SCAN+rVV10 without spin, by our plane-wave PAW DFT code. That relaxed the cell's atoms again at its volume, to 0.003 eV/Å, and found its force constants by perturbation theory, at 300 eV and Γ. They were interpolated to 4×4×4 wavevectors. The long-ranged forces of the Born charges are left out in this cell, and the levels there are smeared by 0.05 eV. A mode's diffusivity sums its couplings to the others by the heat flux, and we gave that sum's delta function a Gaussian's standard deviation of 0.59 meV, which is four spacings of the lower half of the modes. The modes have Bose–Einstein statistics, and the structure is frozen at every temperature. Anharmonicity, the long free paths of sound waves, any electrons' heat and a film's interfaces are left out.", "known_error": "It usually reads low, and it failed its check on changes. For about 35 chalcogenide glasses and films at room temperature, it gave a median of about 0.75 of the measured value, and 0.6 to 1.15 for eight in ten. Most bulk selenides read about 0.7, as did Ge₂Sb₂Te₅, the best-measured film, while one laboratory's films and two Te-rich glasses mostly read high. It followed the changes among bulk Ge–Ga–Se glasses, but among like tellurides it did worse than assuming none. Other temperatures are unchecked, and many such glasses soften or crystallise below 600 K.", "at_300_k_w_per_m_k": 0.182, "along_x_y_and_z_at_300_k_w_per_m_k": [0.2, 0.164, 0.182], "by_temperature_w_per_m_k": {"100 K": 0.144, "150 K": 0.162, "200 K": 0.172, "250 K": 0.178, "300 K": 0.182, "400 K": 0.186, "500 K": 0.189, "600 K": 0.19}, "notes_on_the_results": {"cautions": ["Its response to a field was very uneven, or off by over 10% by the program's estimate, so it was run again without the field."]}}, "run_times": ["r²SCAN+rVV10 relaxation, perturbation theory with a field and Allen–Feldman sums in our DFT code (100 atoms): 791 s on 16 vCPUs (AMD EPYC).", "r²SCAN+rVV10 relaxation, perturbation theory and Allen–Feldman sums in our DFT code (100 atoms): 653 s on 16 vCPUs (AMD EPYC)."]}